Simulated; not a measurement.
{"material": "amorphous SiO₂/largely crystalline HfO₂ with an oxide layer of 50% Dy and 50% Ga", "family": "dipole layers between amorphous silica and largely crystalline hafnia", "design": {"dopant": "Ga", "codopant": "Dy", "share": 50}, "added_cations_1e14_per_cm2": {"Dy": 3.63, "Ga": 3.63}, "method": "Learned potentials made this structure. NEP89 quenched the two films, and PET-MAD relaxed them, and then, with every mass set to 25 u, melted the middle of the stack at 5000 K, held it at 3200 K for 4.5 ps, cooled it to 1400 K in 9 ps and then to 100 K, and relaxed it. r²SCAN in our DFT code at 500 eV (PAW, Γ point, dipole correction) then relaxed it for up to 12 steps, towards 0.12 eV/Å. Atoms tagged 0 stayed where the potentials put them, and those tagged 2 moved as one body. The undoped stacks' and crystalline oxides' values were calculated beforehand in our DFT code, with the same PAW files. A threshold shift is the vacuum step of a blank, which is the same stack with a layer of HfO₂, less this stack's. The learned potential is poor for open 4f shells, so it melted Y in place of Dy, and only the DFT relaxation tells the two apart. There Dy is trivalent, with its 4f electrons held in the core, so their levels are left out of the gap.", "check_against_measurements": "This method missed its check: for six elements, differences between mean shifts were 0.32 V off, where 0.25 was allowed and predicting no change gives 0.44. That supports a large change's direction, and not its size. The other quantities are unchecked. Measured with Dy alone, in other stacks: about −0.25 V from a 1 nm cap, of which an unknown share reached the interface (Van Elshocht et al., Journal of Vacuum Science and Technology B 27, 209, 2009). No measured shift was compared for Ga.", "limits": "There is no silicon channel, gate metal or fixed charge, and the layer was put at the interface by hand. The potentials have no explicit long-range electrostatics. PET-MAD's energies favour large dipoles more than r²SCAN's do, so it probably exaggerates differences between layers. The slab's free faces can set its gap. The melt's height is fixed by an assumed volume for each oxide, which the added thickness mostly repeats.", "note": "This is one small glass. Its step scatters from glass to glass by 0.6 to 1.2 V, depending on the layer, so only the mean of many is a prediction. A state's shares are as our DFT code divides it among the atoms, and another division would give other shares.", "caution": "Some of these results are doubtful; see the notes after them.", "zero_of_the_shifts": "The blank only adds HfO₂ to HfO₂, which should shift nothing, yet its vacuum step lies 0.26 ± 0.05 V from that of the stack with no layer, for an unknown cause. So the zero of these shifts is unsure by about that much, and those from the blank were mostly more negative than the measured ones. This layer's mean shift is negative from the blank and positive from the stack with no layer, so the calculation doesn't show which way it moves a threshold.", "threshold_shift_of_all_cells_V": {"mean": -0.204, "standard_error": 0.069, "cells": 127, "mean_from_the_stack_with_no_layer": 0.061}, "r2SCAN": {"vacuum_step_hafnia_less_silica_eV": -1.584, "slab_gap_eV": 4.268, "highest_filled_state_shares": {"Si": 0.04, "O": 0.95, "Hf": 0.0, "Ga": 0.01, "Dy": 0.01}, "lowest_empty_state_shares": {"Si": 0.02, "O": 0.53, "Hf": 0.18, "Ga": 0.21, "Dy": 0.06}, "threshold_shift_V": -0.042, "largest_force_left_eV_per_angstrom": 0.086, "dopants": {"Dy": {"effective_coordination_number": 5.27, "oxygen_bond_angstrom": 2.263, "share_of_its_oxygens_on_Si": 0.4, "share_of_its_oxygens_on_Hf": 0.5}, "Ga": {"effective_coordination_number": 4.2, "oxygen_bond_angstrom": 1.881, "share_of_its_oxygens_on_Si": 0.36, "share_of_its_oxygens_on_Hf": 0.43}}, "Si_O_Si_bridges": 43, "oxygens_on_one_Si": 10, "O_O_bonds": 0}, "structure_from_the_learned_potentials": {"cell_angstrom": [10.5, 10.5, 29.0], "elements": "Si Si O O Si O O Si O Si Si Si O O O O Si Si O O O O Si O O O O O Si O Si O O O O O Si O Si O Si O O O O O O O O O Si O Si Si Si Si O Si O O O O O Si Si O O O O O O Si O O O O O O Hf O O O O O Hf O O Hf O Hf O O Hf O O O Hf Hf O Hf Hf O O Hf O O O O Hf Hf O Hf Hf Hf O O O O Hf O O O O O O O Hf O Hf Hf O O Hf O O O O Hf Hf Hf O Hf O O O O O O Ga O O Dy O O Ga Dy Ga O O Dy O Ga O Dy", "tags": "10011110111001011101001010100101101010011100011111101000111000010011101011221221211222222111112112122221121222212121111222111111212221212121112211111111111111111111", "positions_angstrom": [[7.263, 2.209, 11.77], [10.06, 7.42, 6.305], [2.42, 7.739, 7.443], [3.404, 8.244, 9.813], [0.238, 0.984, 15.267], [0.505, 3.482, 9.381], [6.214, 5.642, 10.158], [6.4, 3.985, 6.851], [5.615, 9.887, 10.487], [2.594, 1.078, 11.903], [9.79, 3.245, 13.342], [7.18, 6.887, 5.998], [9.618, 8.591, 7.356], [4.37, 8.165, 12.173], [2.889, 2.609, 8.367], [0.763, 9.633, 10.046], [10.419, 4.54, 10.442], [7.389, 4.572, 9.675], [6.654, 5.325, 5.908], [0.691, 5.874, 10.779], [2.307, 5.9, 5.647], [6.117, 7.909, 5.268], [4.867, 5.089, 10.956], [0.992, 3.598, 6.841], [4.276, 3.953, 9.967], [8.722, 7.001, 5.439], [9.845, 9.11, 12.278], [6.251, 1.048, 8.415], [8.091, 9.01, 7.721], [5.074, 4.611, 12.464], [3.432, 8.661, 8.293], [2.328, 1.203, 10.342], [6.567, 0.907, 16.52], [0.709, 1.144, 8.288], [7.032, 3.323, 10.628], [4.889, 4.062, 7.42], [9.553, 8.938, 13.862], [2.571, 5.163, 8.121], [4.986, 8.916, 5.893], [1.756, 8.014, 11.914], [1.642, 0.235, 9.229], [1.392, 0.128, 12.437], [0.806, 8.001, 5.4], [0.138, 6.085, 7.065], [6.625, 2.439, 6.27], [0.176, 2.086, 14.086], [7.674, 0.948, 10.825], [8.252, 9.519, 14.613], [0.001, 3.794, 11.967], [8.892, 4.976, 10.076], [3.217, 7.569, 11.24], [2.778, 10.134, 8.286], [0.8, 9.349, 11.63], [1.266, 2.675, 8.176], [3.678, 4.028, 8.487], [6.469, 0.862, 6.79], [3.528, 6.032, 11.044], [5.132, 9.586, 12.01], [8.42, 2.554, 12.862], [7.447, 4.266, 8.05], [7.717, 10.283, 6.734], [4.834, 8.659, 7.499], [3.55, 8.438, 5.206], [6.817, 0.151, 9.715], [1.484, 5.181, 6.896], [7.299, 7.582, 7.484], [3.944, 0.218, 12.22], [7.844, 9.504, 9.211], [2.955, 2.406, 12.73], [5.354, 0.035, 5.865], [6.143, 9.633, 13.202], [2.321, 7.546, 5.828], [2.423, 9.511, 18.104], [7.826, 4.286, 20.052], [3.672, 4.299, 23.743], [6.117, 7.793, 23.791], [7.836, 0.733, 20.169], [6.437, 6.041, 21.978], [7.554, 0.793, 22.258], [2.306, 5.34, 13.828], [3.716, 6.038, 21.782], [1.505, 1.135, 16.259], [2.562, 7.807, 20.056], [8.97, 9.541, 21.782], [7.554, 4.292, 22.264], [8.924, 7.793, 23.739], [3.671, 0.794, 23.734], [2.305, 7.79, 22.26], [6.112, 0.789, 23.783], [1.23, 4.254, 18.607], [10.413, 9.827, 18.047], [2.615, 0.792, 20.06], [9.206, 9.592, 19.763], [10.35, 7.737, 19.662], [8.918, 0.795, 23.735], [5.089, 7.803, 19.901], [1.239, 7.799, 18.232], [10.218, 6.041, 23.367], [7.85, 6.039, 18.149], [2.305, 4.292, 22.265], [4.97, 9.539, 23.362], [6.436, 2.543, 21.976], [1.19, 9.542, 21.98], [6.526, 4.346, 18.357], [5.144, 2.921, 17.888], [6.116, 4.288, 23.794], [7.464, 7.903, 16.412], [8.964, 2.546, 21.782], [4.968, 6.04, 23.37], [2.302, 0.793, 22.263], [3.715, 2.549, 21.784], [9.189, 5.978, 19.658], [7.557, 7.791, 22.264], [4.041, 2.618, 19.663], [1.186, 6.04, 21.973], [9.308, 1.08, 16.113], [5.334, 6.042, 18.062], [7.837, 7.798, 20.082], [9.201, 2.516, 19.737], [8.922, 4.299, 23.74], [3.718, 9.539, 21.778], [1.185, 2.542, 21.973], [5.085, 0.772, 19.433], [2.389, 6.056, 18.173], [0.068, 2.587, 18.202], [10.382, 4.295, 20.103], [1.265, 0.859, 18.466], [10.383, 0.81, 20.02], [10.217, 9.54, 23.369], [3.926, 6.083, 19.633], [0.867, 7.789, 23.79], [0.861, 0.793, 23.792], [4.967, 2.542, 23.369], [2.601, 4.301, 20.129], [0.865, 4.289, 23.79], [5.12, 4.339, 19.953], [3.674, 7.792, 23.732], [3.936, 9.469, 19.5], [10.216, 2.542, 23.367], [6.526, 7.739, 18.372], [2.592, 2.593, 18.18], [9.051, 9.285, 16.544], [6.441, 9.54, 21.97], [8.964, 6.043, 21.782], [9.692, 4.564, 14.28], [0.142, 9.874, 14.792], [7.593, 4.06, 16.387], [5.203, 9.171, 17.733], [4.574, 1.607, 13.629], [4.291, 3.137, 14.788], [7.731, 2.361, 18.313], [0.585, 5.996, 12.938], [10.297, 7.743, 16.714], [9.718, 7.362, 14.164], [3.602, 4.222, 13.468], [6.026, 9.548, 15.329], [6.68, 0.723, 18.49], [5.982, 1.918, 12.625], [7.839, 9.648, 18.218], [8.973, 5.924, 16.064], [4.317, 0.366, 14.96], [7.865, 2.261, 16.403], [10.335, 5.519, 17.88], [3.868, 1.89, 16.409]]}, "structure_after_r2SCAN": {"cell_angstrom": [10.5, 10.5, 29.0], "elements": "Si Si O O Si O O Si O Si Si Si O O O O Si Si O O O O Si O O O O O Si O Si O O O O O Si O Si O Si O O O O O O O O O Si O Si Si Si Si O Si O O O O O Si Si O O O O O O Si O O O O O O Hf O O O O O Hf O O Hf O Hf O O Hf O O O Hf Hf O Hf Hf O O Hf O O O O Hf Hf O Hf Hf Hf O O O O Hf O O O O O O O Hf O Hf Hf O O Hf O O O O Hf Hf Hf O Hf O O O O O O Ga O O Dy O O Ga Dy Ga O O Dy O Ga O Dy", "tags": "10011110111001011101001010100101101010011100011111101000111000010011101011221221211222222111112112122221121222212121111222111111212221212121112211111111111111111111", "positions_angstrom": [[7.342, 2.22, 11.775], [10.06, 7.42, 6.305], [2.42, 7.739, 7.443], [3.458, 8.247, 9.813], [0.406, 1.003, 15.323], [0.543, 3.483, 9.404], [6.248, 5.639, 10.156], [6.4, 3.985, 6.851], [5.68, 9.937, 10.525], [2.69, 1.073, 11.92], [9.868, 3.251, 13.367], [7.18, 6.887, 5.998], [9.618, 8.591, 7.356], [4.498, 8.156, 12.159], [2.889, 2.609, 8.367], [0.81, 9.642, 10.077], [10.464, 4.56, 10.454], [7.43, 4.58, 9.673], [6.654, 5.325, 5.908], [0.727, 5.896, 10.803], [2.307, 5.9, 5.647], [6.117, 7.909, 5.268], [4.908, 5.08, 10.958], [0.992, 3.598, 6.841], [4.283, 3.963, 9.965], [8.722, 7.001, 5.439], [9.95, 9.102, 12.33], [6.251, 1.048, 8.415], [8.091, 9.01, 7.721], [5.135, 4.591, 12.459], [3.432, 8.661, 8.293], [2.405, 1.182, 10.357], [6.772, 0.882, 16.611], [0.709, 1.144, 8.288], [7.086, 3.35, 10.654], [4.889, 4.062, 7.42], [9.707, 8.953, 13.922], [2.571, 5.163, 8.121], [4.986, 8.916, 5.893], [1.865, 8.037, 11.942], [1.664, 0.25, 9.243], [1.472, 0.143, 12.457], [0.806, 8.001, 5.4], [0.138, 6.085, 7.065], [6.625, 2.439, 6.27], [0.261, 2.1, 14.134], [7.762, 0.988, 10.793], [8.414, 9.538, 14.683], [0.057, 3.812, 11.983], [8.94, 4.979, 10.057], [3.314, 7.586, 11.25], [2.778, 10.134, 8.286], [0.893, 9.356, 11.658], [1.266, 2.675, 8.176], [3.678, 4.028, 8.487], [6.469, 0.862, 6.79], [3.583, 6.041, 11.069], [5.238, 9.592, 12.046], [8.494, 2.562, 12.882], [7.447, 4.266, 8.05], [7.717, 10.283, 6.734], [4.834, 8.659, 7.499], [3.55, 8.438, 5.206], [6.863, 0.183, 9.716], [1.484, 5.181, 6.896], [7.299, 7.582, 7.484], [4.017, 0.19, 12.287], [7.864, 9.515, 9.209], [3.049, 2.403, 12.743], [5.354, 0.035, 5.865], [6.262, 9.628, 13.232], [2.321, 7.546, 5.828], [2.672, 9.502, 18.18], [8.084, 4.264, 20.124], [3.938, 4.271, 23.826], [6.383, 7.766, 23.873], [8.085, 0.693, 20.254], [6.703, 6.014, 22.061], [7.82, 0.766, 22.341], [2.409, 5.341, 13.851], [3.982, 6.01, 21.865], [1.691, 1.153, 16.294], [2.81, 7.798, 20.132], [9.237, 9.513, 21.864], [7.82, 4.265, 22.347], [9.191, 7.766, 23.822], [3.937, 0.766, 23.816], [2.571, 7.763, 22.343], [6.378, 0.761, 23.866], [1.454, 4.23, 18.683], [10.656, 9.796, 18.119], [2.861, 0.77, 20.138], [9.459, 9.561, 19.844], [10.598, 7.706, 19.733], [9.184, 0.768, 23.818], [5.333, 7.777, 19.995], [1.484, 7.802, 18.309], [10.485, 6.013, 23.45], [8.07, 6.027, 18.232], [2.571, 4.265, 22.347], [5.236, 9.512, 23.445], [6.702, 2.516, 22.059], [1.457, 9.514, 22.063], [6.756, 4.335, 18.443], [5.351, 2.931, 17.947], [6.382, 4.261, 23.877], [7.689, 7.883, 16.488], [9.23, 2.519, 21.865], [5.234, 6.012, 23.453], [2.568, 0.766, 22.346], [3.981, 2.522, 21.866], [9.432, 5.95, 19.728], [7.823, 7.763, 22.347], [4.274, 2.605, 19.734], [1.452, 6.013, 22.056], [9.504, 1.064, 16.212], [5.553, 6.026, 18.146], [8.088, 7.777, 20.161], [9.438, 2.491, 19.819], [9.189, 4.271, 23.823], [3.984, 9.511, 21.86], [1.451, 2.514, 22.056], [5.333, 0.773, 19.532], [2.602, 6.042, 18.268], [0.289, 2.56, 18.289], [10.641, 4.278, 20.193], [1.493, 0.835, 18.543], [10.632, 0.782, 20.098], [10.484, 9.513, 23.452], [4.162, 6.061, 19.713], [1.133, 7.762, 23.873], [1.127, 0.766, 23.874], [5.233, 2.514, 23.452], [2.852, 4.275, 20.197], [1.132, 4.262, 23.873], [5.376, 4.317, 20.041], [3.94, 7.764, 23.815], [4.181, 9.458, 19.588], [10.482, 2.514, 23.45], [6.758, 7.717, 18.469], [2.813, 2.559, 18.253], [9.278, 9.247, 16.614], [6.707, 9.512, 22.053], [9.23, 6.016, 21.864], [9.793, 4.577, 14.3], [0.307, 9.887, 14.844], [7.814, 4.03, 16.493], [5.454, 9.183, 17.861], [4.678, 1.596, 13.66], [4.397, 3.129, 14.818], [7.933, 2.327, 18.425], [0.674, 5.99, 12.969], [10.52, 7.709, 16.814], [9.894, 7.387, 14.254], [3.679, 4.191, 13.484], [6.235, 9.554, 15.373], [6.912, 0.666, 18.575], [6.053, 1.893, 12.604], [8.093, 9.62, 18.298], [9.163, 5.917, 16.146], [4.529, 0.371, 15.02], [8.074, 2.232, 16.525], [10.527, 5.45, 17.944], [4.082, 1.89, 16.476]]}, "notes_on_the_results": {"known_limit": "Where our DFT code holds a lanthanide's 4f shell in the core, it uses pslibrary's PAW files with an added f projector. That projector was set by agreement with VASP, so a repeat in VASP isn't wholly independent. "}, "run_times": ["melt and quench of 2 cells with the learned potential PET-MAD, 64 runs (164 atoms): 2,379 to 7,115 s each on 4 vCPUs (AMD EPYC, Intel Xeon).", "r²SCAN relaxation in our DFT code, 128 runs (164 atoms): 133 to 1,207 s each on 16 vCPUs (AMD EPYC, Intel Xeon).", "HSE06 single point in our DFT code, 4 runs (164 atoms): 446 to 975 s each on 16 vCPUs (AMD EPYC, Intel Xeon)."]}